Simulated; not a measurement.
{"material": "amorphous Si oxynitride with 17% N", "nominal_atomic_percent": {"N": 11.02, "O": 53.81, "Si": 35.17}, "how_its_cells_were_made": "The learned potential PET-MAD-S 1.6 cooled 6 melts of about 100 atoms (starting temperature 3800 to 4500 K) at 84 to 99 K/ps, with its pressure corrected to DFT's, to 45% of their starting temperature, and then to 300 K in a few ps. VASP, in r²SCAN+rVV10 without spin, then relaxed each glass's atoms and volume at 0 K. Springs kept the hot anions from pairing. So fast a quench leaves more disorder than a real glass has, and the composition may really crystallise or unmix.", "cell": "Number 1 of 6. One cell's values scatter about the glass's.", "atoms_in_the_cell": {"N": 12, "O": 56, "Si": 37}, "structure": {"method": "A learned potential's quench, last relaxed in r²SCAN+rVV10 by our DFT code.", "cubic_cell_side_angstrom": 11.388, "positions_angstrom": {"N": [[3.47, 6.85, 0.06], [7.45, 7.16, 8.15], [6.3, 9.42, 1.26], [10.83, 8.09, 2.02], [10.97, 10.48, 0.24], [0.13, 5.76, 5.68], [0.66, 5.49, 2.88], [8.38, 4.18, 8.12], [10.0, 5.89, 8.84], [10.62, 8.05, 7.55], [7.95, 7.34, 2.83], [9.11, 0.96, 10.46]], "O": [[11.27, 10.53, 7.02], [7.28, 3.13, 10.98], [3.44, 2.1, 2.66], [6.36, 9.2, 9.76], [8.61, 10.18, 7.11], [5.75, 3.03, 1.66], [9.48, 5.21, 3.6], [6.77, 3.45, 6.19], [2.17, 2.84, 8.96], [1.34, 1.4, 4.11], [7.74, 4.84, 1.6], [11.08, 3.75, 7.57], [5.42, 0.5, 2.52], [9.97, 10.1, 9.21], [10.27, 3.4, 10.03], [1.01, 6.21, 0.7], [10.48, 7.95, 10.55], [10.79, 1.4, 5.96], [8.68, 2.17, 1.42], [7.54, 11.35, 5.19], [3.82, 4.55, 9.85], [1.18, 6.92, 9.48], [4.36, 11.03, 0.32], [5.61, 5.19, 0.18], [8.27, 1.51, 7.23], [7.24, 7.37, 11.0], [6.23, 2.38, 8.53], [5.15, 6.74, 9.4], [2.01, 3.63, 6.46], [7.93, 0.22, 2.77], [10.98, 1.24, 8.61], [2.34, 7.59, 2.48], [5.07, 7.27, 2.44], [1.18, 3.13, 2.21], [10.23, 1.48, 3.37], [9.09, 9.65, 3.66], [1.83, 4.06, 0.03], [9.0, 6.17, 6.31], [6.88, 4.98, 4.04], [4.09, 2.04, 7.17], [8.51, 9.75, 11.37], [11.3, 3.55, 4.79], [4.36, 0.45, 9.2], [10.27, 7.67, 4.61], [5.45, 2.64, 4.18], [1.57, 0.47, 1.68], [2.09, 11.26, 10.54], [1.37, 8.59, 0.16], [8.05, 2.65, 3.98], [6.1, 0.08, 7.32], [6.48, 9.37, 3.8], [1.72, 1.06, 7.11], [0.28, 1.6, 11.14], [3.53, 2.09, 11.04], [6.76, 0.57, 0.24], [3.17, 5.17, 2.07]], "Si": [[7.44, 2.9, 7.55], [0.53, 4.25, 6.32], [2.81, 3.38, 10.36], [9.51, 8.15, 3.24], [5.2, 1.22, 8.06], [7.1, 8.98, 11.21], [10.53, 1.82, 10.04], [6.78, 3.45, 4.6], [2.54, 2.41, 7.44], [1.9, 1.75, 2.61], [11.0, 5.13, 4.11], [10.94, 7.23, 9.13], [3.59, 0.51, 10.61], [7.7, 10.45, 3.89], [4.53, 5.82, 10.55], [7.64, 0.06, 6.79], [0.81, 7.03, 2.2], [5.02, 2.06, 2.74], [0.16, 0.71, 7.22], [5.74, 11.07, 1.15], [10.37, 7.0, 6.13], [7.91, 1.7, 0.06], [8.46, 5.95, 7.86], [7.98, 5.6, 3.01], [8.69, 1.63, 2.91], [9.98, 4.24, 8.7], [11.14, 8.79, 0.41], [9.57, 10.71, 10.64], [6.4, 8.27, 2.57], [11.25, 1.87, 4.52], [3.61, 6.74, 1.83], [1.86, 7.14, 10.96], [6.56, 7.55, 9.43], [1.65, 4.6, 1.61], [10.06, 9.68, 7.68], [0.91, 0.19, 0.23], [6.6, 4.06, 0.75]]}}, "density": {"method": "The volume that VASP's r²SCAN+rVV10 gave after the learned potential's quench.", "known_error": "It was 4% from the measured density (root mean square) in 45 oxide glasses and dense films.", "caution": "Some of these results are doubtful; see the notes after them.", "g_per_cm3": 2.36, "notes_on_the_results": {"caution": ["In this cell, 8.3% of the volume lies over 2.2 Å from any atom, where another cell of this glass has 2%. Such holes can put the density, the conductivity and the dielectric constants far under a dense film's."]}}, "thermal_conductivity": {"method": "Calculated by the harmonic theory of Allen and Feldman, in r²SCAN+rVV10 without spin, by our plane-wave PAW DFT code. That relaxed the cell's atoms again at its volume, to 0.003 eV/Å, and found its force constants by perturbation theory, at 500 eV and Γ. They were interpolated to 4×4×4 wavevectors, with the long-ranged forces of the Born charges. A mode's diffusivity sums its couplings to the others by the heat flux, and we gave that sum's delta function a Gaussian's standard deviation of 1.5 meV, which is four spacings of the lower half of the modes. The modes have Bose–Einstein statistics, and the structure is frozen at every temperature. Anharmonicity, the long free paths of sound waves, any electrons' heat and a film's interfaces are left out.", "known_error": "It usually reads low, and it failed its check on films. For about 55 bulk oxide glasses at room temperature, it gave a median 0.8 of the measured value, and 0.65 to 1.1 for eight in ten. About a quarter of those were measured as diffusivities, which we multiplied by our own heat capacities. For 19 oxide and nitride films the median was 0.8 too, but that range was 0.5 to 1.6, and it predicted the changes between one laboratory's films no better than assuming none. In–Zn and In–Ga–Zn oxides read 0.45 to 0.75, and no oxide of Hf or Zr could be checked. Other temperatures are nearly unchecked, and the cold values can be much lower still, as Si₃N₄'s was at 100 K.", "at_300_k_w_per_m_k": 0.949, "along_x_y_and_z_at_300_k_w_per_m_k": [1.06, 0.926, 0.866], "by_temperature_w_per_m_k": {"100 K": 0.424, "150 K": 0.619, "200 K": 0.762, "250 K": 0.869, "300 K": 0.949, "400 K": 1.06, "500 K": 1.13, "600 K": 1.18}}, "dielectric_response": {"method": "Perturbation theory in r²SCAN+rVV10 by our DFT code, on a shifted 2×2×2 mesh, with the ions' part from the harmonic modes at Γ. One soft mode can dominate that part in a cell.", "known_error": "These weren't themselves checked against measurements. In 356 oxide cells both constants were a median 2% above those of a method in VASP, whose static constant erred by about 25% against measured oxides. That one was 1.6 to 1.8 times too high for five of nine films with much La or Zr, and only 0.4 to 0.6 of the four highest measured constants, those of Nb₂O₅, SrTa₂O₆, LaLuO₃ and a bismuth borate.", "electronic_dielectric_constant": 2.41, "static_dielectric_constant": 4.52, "mean_born_charges_e": {"N": -2.0, "O": -1.68, "Si": 3.19}}, "run_times": ["r²SCAN+rVV10 relaxation, perturbation theory with a field and Allen–Feldman sums in our DFT code (105 atoms): 783 s on 16 vCPUs (AMD EPYC)."]}